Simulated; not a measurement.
{"title": "H* + H* → H₂(g), at the two atoms of one dimer (Ge–H and Ge–H) on Ge(001)-2×1, strained by −3.0% in its plane", "sort": "recombinative desorption", "process": "epitaxy on Ge from the vapour, or its doping, pretreatment or contamination", "equation": "H* + H* → H₂(g)", "surface": "Ge(001)-2×1, strained by −3.0% in its plane: rows of dimers, eight to a cell. It is clean but for the reacting site. The site is the two atoms of one dimer (Ge and Ge), which each bear H. In the equation, * marks a group on the surface.", "series": [{"series": "recombinative desorption, as the strain changes (reaction: H* + H* → H₂(g); crystal: Ge; face: (001)-2×1; cover of the other sites: none; at the two atoms of one dimer (Ge–H and Ge–H))", "what_changes": "the strain", "here": "strained by −3.0% in its plane"}, {"series": "recombinative desorption, as the crystal changes (reaction: H* + H* → H₂(g); face: (001)-2×1; cover of the other sites: none; site: the two atoms of one dimer; strain: strained by −3.0% in its plane)", "what_changes": "the crystal", "here": "Ge, at the two atoms of one dimer (Ge–H and Ge–H)"}, {"series": "recombinative desorption, as the reaction changes (crystal: Ge; face: (001)-2×1; cover of the other sites: none; site: the two atoms of one dimer; strain: strained by −3.0% in its plane)", "what_changes": "the reaction", "here": "H* + H* → H₂(g), at the two atoms of one dimer (Ge–H and Ge–H)"}, {"series": "recombinative desorption, as the cover of the other sites changes (reaction: H* + H* → H₂(g); crystal: Ge; face: (001)-2×1; strain: strained by −3.0% in its plane; at the two atoms of one dimer (Ge–H and Ge–H))", "what_changes": "the cover of the other sites", "here": "none"}, {"series": "recombinative desorption, as the site changes (reaction: H* + H* → H₂(g); crystal: Ge; face: (001)-2×1; cover of the other sites: none; strain: strained by −3.0% in its plane)", "what_changes": "the site", "here": "at the two atoms of one dimer (Ge–H and Ge–H)"}], "method": {"slab": "The slab has 7 atomic layers, and was built, before its strain, at the bulk's r²SCAN+rVV10 lattice constants. Its lowest two layers are held, as is the underside's ending of H. The top's reconstruction and cover were chosen, and weren't tested against others. For this record DFT relaxed all but the 64 held atoms of the slab's 146 (Ge₁₁₂H₃₄), in a periodic cell of 15.52 by 15.52 Å at 90° (2.41 nm²) that is 25 Å high.", "dft": "Plane-wave PAW DFT in our DFT code, with a cutoff of 510 eV (around which the plane waves fade out), the single k-point (0.25, 0.25), Gaussian smearing of 0.02 eV and a dipole correction. Each gas is one molecule in a box, at the same cutoff. Structures were converged on r²SCAN+rVV10's own forces, to 0.03 eV/Å unless a doubt says otherwise, by our optimiser, in which a learned potential only chooses the next point. Each energy is then a single point with a search for lower electronic states, magnetic ones included. The values in HSE06-D3(BJ), rev-vdW-DF2 and RPBE are such single points on r²SCAN+rVV10's structures, and not those methods' own minima or saddles. RPBE has no dispersion term, so can put a state that dispersion binds, as it does a large adsorbed molecule, far too high.", "search": "Paths were searched with the potential PET-MAD (PET-MAD-S 1.6, learned from r²SCAN without spin), with D3(BJ) added. From 3 choices of reacting atoms it relaxed 190 poses with the bonds half made, tried to climb from 3 of them to saddles, and drove the bonds from 20 other starts, and found 23 paths, repeats included. One of the lowest paths was then tried in DFT. Each saddle has a negative curvature in DFT, and was followed down on both sides. A lower path, or another reaction altogether, may exist.", "zero_point_terms": "They are harmonic, from the vibrations of 8 atoms at and around the reacting bonds, with all the others held. Each is for r²SCAN+rVV10's own states, and needn't suit a method whose value is between others."}, "known_errors": ["This sort of step missed our check against measurements. Against 6 measured barriers to the desorption of H₂ from Si, Ge and diamond, and of HCl and HBr from Ge, with zero-point terms added and the lowest of our mechanisms for each, r²SCAN+rVV10 was off by 0.33 eV on average (15% of their mean size), and too high in 4. On the same structures the error was 0.34 eV (15%) in HSE06-D3(BJ), 0.43 eV (19%) in rev-vdW-DF2, 0.49 eV (21%) in RPBE. Of 8 differences over 0.3 eV between those cases, r²SCAN+rVV10 had the right sign in 8, and was off by 0.63 eV (39%) on average. Most of the references rest on desorption peaks with an assumed prefactor, and are uncertain by about 15%. The largest misses, on diamond, are each for one mechanism. ", "In 94 random steps of this kind, a second search with two to four times the tries found a path more than 0.1 eV lower, or one with no barrier, in 6, where barriers averaged 1.0 eV. Six slower ones hadn't ended, and neither search can find a mechanism that wasn't among its routes.", "On our structures, mostly of non-metals, VASP's single points repeated 133 of r²SCAN+rVV10's barriers to 0.008 eV on average (1% of their mean size), and 159 reaction energies to 0.012 eV (1%). A finer k-mesh moved such values by under 0.01 eV on average (under 1%), and by 0.17 eV at most.", "Energies are electronic ones, extrapolated to no smearing, with no zero-point, thermal or entropy terms and no spin–orbit coupling. They hold for this slab and coverage, and the slab's size wasn't varied for this case."], "doubts": ["Some of these results are doubtful; see the notes after them."], "reacting_bonds": {"site_and_mechanism": "the two groups join and leave", "bonds_to_form": ["H145–H146"], "bonds_to_break": ["Ge11–H145", "Ge12–H146"], "pairs_that_the_search_drew_together": ["Ge11–H146"]}, "outcome": "One saddle was found on the path.", "values": [{"quantity": "barrier", "definition": "The energy of the saddle less that of the surface before the step. The path itself starts 0.77 eV above the latter, and no barrier between those two was calculated.", "eV": {"r²SCAN+rVV10": 1.97, "HSE06-D3(BJ)": 1.97, "rev-vdW-DF2": 1.69, "RPBE": 1.73}, "agreement": "The slab's 3 methods with dispersion span 0.28 eV, or 14% of r²SCAN+rVV10's value.", "zero_point_term_to_add_eV": {"r²SCAN+rVV10": -0.11}}, {"quantity": "reverse barrier", "definition": "The energy of the saddle less that of the path's end.", "eV": {"r²SCAN+rVV10": 0.84, "HSE06-D3(BJ)": 0.9, "rev-vdW-DF2": 0.98, "RPBE": 1.07}, "agreement": "The slab's 3 methods with dispersion span 0.14 eV, or 17% of r²SCAN+rVV10's value.", "zero_point_term_to_add_eV": {"r²SCAN+rVV10": -0.02}}, {"quantity": "reaction energy", "definition": "The energy of the products apart less that of the surface before the step. It's negative where the step releases energy. The surface after is the lowest of 3 relaxed forms.", "eV": {"r²SCAN+rVV10": 1.2, "HSE06-D3(BJ)": 1.17, "rev-vdW-DF2": 0.78, "RPBE": 0.64}, "agreement": "The slab's 3 methods with dispersion agree on the sign, and span 0.42 eV, or 35% of r²SCAN+rVV10's value. RPBE, without dispersion, has the same sign as r²SCAN+rVV10.", "zero_point_term_to_add_eV": {"r²SCAN+rVV10": -0.13}}, {"quantity": "reaction energy before anything leaves", "definition": "The energy of the path's end less that of the surface before the step.", "eV": {"r²SCAN+rVV10": 1.13, "HSE06-D3(BJ)": 1.07, "rev-vdW-DF2": 0.71, "RPBE": 0.66}, "agreement": "The slab's 3 methods with dispersion agree on the sign, and span 0.42 eV, or 37% of r²SCAN+rVV10's value. RPBE, without dispersion, has the same sign as r²SCAN+rVV10.", "zero_point_term_to_add_eV": {"r²SCAN+rVV10": -0.09}}, {"quantity": "desorption energy of what leaves", "definition": "The energy of the products apart less that of the path's end. It includes the surface's relaxation afterwards, and no barrier to it was searched for.", "eV": {"r²SCAN+rVV10": 0.07, "HSE06-D3(BJ)": 0.11, "rev-vdW-DF2": 0.07, "RPBE": -0.03}, "agreement": "The slab's 3 methods with dispersion agree on the sign, and span 0.04 eV.", "zero_point_term_to_add_eV": {"r²SCAN+rVV10": -0.05}}], "rate_constants": {"about": "log₁₀ of rates in s⁻¹ over one saddle at one site, by harmonic transition-state theory. Each takes its method's energies, and r²SCAN+rVV10's quantum vibrations of the atoms that the zero-point terms cover, with those under 50 cm⁻¹ raised to that. The spread is that of the methods with dispersion. It isn't the whole error, since tunnelling, other paths, anharmonic motion and the other atoms' entropy are left out. None is given where a barrier is too low for the theory, or from a molecule that the method binds by under 3kT. They haven't been checked against measurements, and aren't rates of growth or etching.", "tables": [{"of": "From the surface before the step over the saddle.", "rates": [{"celsius": 300, "log10_per_second": {"r²SCAN+rVV10": -3.1, "HSE06-D3(BJ)": -3.0, "rev-vdW-DF2": -0.6, "RPBE": -0.9}, "spread_in_decades": 2.5}, {"celsius": 400, "log10_per_second": {"r²SCAN+rVV10": -0.6, "HSE06-D3(BJ)": -0.5, "rev-vdW-DF2": 1.5, "RPBE": 1.3}, "spread_in_decades": 2.1}, {"celsius": 500, "log10_per_second": {"r²SCAN+rVV10": 1.3, "HSE06-D3(BJ)": 1.3, "rev-vdW-DF2": 3.1, "RPBE": 2.9}, "spread_in_decades": 1.8}]}]}, "states": {"about": "All of these are r²SCAN+rVV10's, unless a key names another method. An atom's number is its place in the cell, and a bonded neighbour is any atom within about 1.3 times the sum of the covalent radii, which at a saddle can be a mere contact. Energies count from the surface before the step, with any arriving gas far away. An imaginary wavenumber is from DFT's curvature along a direction that the optimiser's model gave, so its size is a lower limit. Stiff vibrations are the harmonic ones above 1300 cm⁻¹, of the atoms around the reacting bonds alone. Bader's charges are left out where their basins were doubtful, and on a slab with covalent bonds between like atoms, where their signs can mislead. Löwdin's are on another scale, and are too positive by the electrons that their orbitals miss, as their mean shows. A slab's gap and edges are those of the whole thin slab at its k-points, surface states and underside included, so they aren't the material's own. Those points omit Γ, so they can overstate even the slab's gap, and serve only to compare states. Where a molecule has no bound empty level, its LUMO is a state of its box. The dipole is the whole cell's, and is positive where its positive end is on top.", "in_order": [{"state": "the surface before the step", "is": "a minimum", "energy_eV": 0.0, "lengths_Å": {"H145–H146": 3.61, "Ge11–H145": 1.54, "Ge12–H146": 1.54, "Ge11–H146": 3.3}, "stiff_vibrations_per_cm": [2052, 2065], "bonded_neighbours_Å": {"Ge11": "H145 1.54, Ge23 2.43, Ge27 2.43, Ge12 2.48", "Ge12": "H146 1.54, Ge28 2.43, Ge24 2.43, Ge11 2.48", "H145": "Ge11 1.54", "H146": "Ge12 1.54"}, "loewdin_charges_e": {"Ge11": 0.12, "Ge12": 0.09, "H145": -0.01, "H146": -0.01, "mean of all atoms": 0.03}, "gap_eV": {"r²SCAN+rVV10": 0.8, "HSE06-D3(BJ)": 1.17}, "band_edges_from_the_vacuum_eV": {"r²SCAN+rVV10": {"highest_filled": -5.0, "lowest_empty": -4.2}, "HSE06-D3(BJ)": {"highest_filled": -5.11, "lowest_empty": -3.94}}, "dipole_e_Å": -0.06}, {"state": "the path's start", "is": "a minimum", "energy_eV": 0.77, "lengths_Å": {"H145–H146": 2.4, "Ge11–H145": 1.77, "Ge12–H146": 1.54, "Ge11–H146": 4.07}, "other_bonds_since_the_reactants": "Ge12–H145 formed, and Ge11–Ge12 parted"}, {"state": "the saddle", "is": "a saddle", "energy_eV": 1.97, "lengths_Å": {"H145–H146": 1.11, "Ge11–H145": 2.01, "Ge12–H146": 1.69, "Ge11–H146": 3.08}, "angles_deg": {"Ge11–H145–H146": 161, "Ge12–H146–H145": 74}, "imaginary_wavenumber_per_cm": 1179, "stiff_vibrations_per_cm": [1353, 1640], "bonded_neighbours_Å": {"Ge11": "Ge23 2.49, Ge27 2.49, Ge12 2.73", "Ge12": "H146 1.69, H145 1.75, Ge24 2.43, Ge28 2.43, Ge11 2.73", "H145": "Ge12 1.75", "H146": "Ge12 1.69"}, "loewdin_charges_e": {"Ge11": -0.11, "Ge12": 0.12, "H145": 0.14, "H146": 0.04, "mean of all atoms": 0.03}, "gap_eV": {"r²SCAN+rVV10": 0.81, "HSE06-D3(BJ)": 1.18}, "dipole_e_Å": -0.05}, {"state": "the path's end", "is": "a minimum", "energy_eV": 1.13, "lengths_Å": {"H145–H146": 0.75, "Ge11–H145": 4.24, "Ge12–H146": 2.98, "Ge11–H146": 4.58}, "stiff_vibrations_per_cm": [4355], "bonded_neighbours_Å": {"Ge11": "Ge27 2.50, Ge23 2.50, Ge12 2.52", "Ge12": "Ge24 2.41, Ge28 2.41, Ge11 2.52", "H145": "H146 0.75", "H146": "H145 0.75"}, "loewdin_charges_e": {"Ge11": -0.09, "Ge12": 0.22, "H145": 0.05, "H146": 0.03, "mean of all atoms": 0.03}, "gap_eV": {"r²SCAN+rVV10": 0.79, "HSE06-D3(BJ)": 1.16}, "dipole_e_Å": -0.06}, {"state": "the surface after the step", "is": "a minimum", "bonded_neighbours_Å": {"Ge11": "Ge23 2.50, Ge27 2.50, Ge12 2.52", "Ge12": "Ge24 2.41, Ge28 2.41, Ge11 2.52"}, "loewdin_charges_e": {"Ge11": -0.09, "Ge12": 0.21, "mean of all atoms": 0.03}, "gap_eV": {"r²SCAN+rVV10": 0.78, "HSE06-D3(BJ)": 1.16}, "band_edges_from_the_vacuum_eV": {"r²SCAN+rVV10": {"highest_filled": -5.02, "lowest_empty": -4.24}, "HSE06-D3(BJ)": {"highest_filled": -5.12, "lowest_empty": -3.97}}, "dipole_e_Å": -0.09}, {"state": "the leaving gas", "is": "a molecule of H₂", "lengths_Å": {"H145–H146": 0.74}, "stiff_vibrations_per_cm": [4431], "bonded_neighbours_Å": {"H145": "H146 0.74", "H146": "H145 0.74"}, "loewdin_charges_e": {"H145": 0.04, "H146": 0.04, "mean of all atoms": 0.04}, "homo_lumo_gap_eV": {"r²SCAN+rVV10": 10.91, "HSE06-D3(BJ)": 11.49}}]}, "structures": {"about": "Positions in Å of the reacting groups and the atoms that hold them, with the vacuum along +z. The slab is periodic in its plane, so two bonded atoms may be printed a cell apart. The minima and saddles are r²SCAN+rVV10's.", "the path's start": "Ge11 8.01 7.76 15.98; Ge12 11.40 7.76 15.47; Ge23 7.84 5.95 14.28; Ge24 11.57 5.67 14.28; Ge27 7.84 9.57 14.28; Ge28 11.57 9.86 14.28; H145 9.78 7.76 15.94; H146 11.98 7.76 16.90", "the saddle": "Ge11 8.33 7.76 15.92; Ge12 10.95 7.76 15.20; Ge23 7.87 5.94 14.29; Ge24 11.55 5.60 14.26; Ge27 7.87 9.58 14.28; Ge28 11.55 9.92 14.26; H145 10.16 7.76 16.75; H146 11.26 7.76 16.86", "the path's end": "Ge11 8.30 7.76 15.98; Ge12 10.67 7.76 15.12; Ge23 7.83 5.96 14.30; Ge24 11.57 5.68 14.29; Ge27 7.83 9.56 14.30; Ge28 11.57 9.84 14.29; H145 12.12 7.76 17.80; H146 12.68 7.78 17.31"}, "notes_on_the_results": {"doubts": ["As relaxed, the path's start differs from the surface as it was built and described: it has lost 1 Ge–Ge bond.", "The path's start lies 0.77 eV above the surface before the step. No path up to it was converged, so a higher saddle may lie there.", "By the path's start, Ge11–Ge12 parted too. The equation doesn't show that, and the energies include it."]}, "run_times": ["relaxations with the learned potential PET-MAD and D3(BJ) (146 atoms): 50 s on 8 vCPUs (AMD EPYC).", "r²SCAN+rVV10 relaxation in our DFT code, with the learned potential PET-MAD choosing the steps, 6 runs (144 to 146 atoms): 98 to 239 s each on 16 vCPUs (AMD EPYC, AMD EPYC 9755, Intel Xeon).", "r²SCAN+rVV10 single point in our DFT code, with a search for lower electronic states, 10 runs (144 to 146 atoms): 196 to 736 s each on 16 vCPUs (AMD EPYC, Intel Xeon).", "search for the step's paths with the learned potential PET-MAD and D3(BJ) (146 atoms): 1,244 s on 16 vCPUs (AMD EPYC).", "r²SCAN+rVV10 search for saddles and their ends in our DFT code, with the learned potential PET-MAD choosing the steps (146 atoms): 3,723 s on 16 vCPUs (Intel Xeon).", "r²SCAN+rVV10 relaxation of a molecule in our DFT code, with the learned potential PET-MAD choosing the steps (2 atoms): 23 s on 8 vCPUs (Intel Xeon).", "r²SCAN+rVV10 single point of a molecule in our DFT code, with a search for lower electronic states (2 atoms): 40 s on 8 vCPUs (Intel Xeon).", "rev-vdW-DF2 single point of a molecule in our DFT code, with a search for lower electronic states (2 atoms): 18 s on 8 vCPUs (Intel Xeon).", "RPBE single point of a molecule in our DFT code, with a search for lower electronic states (2 atoms): 11 s on 8 vCPUs (Intel Xeon).", "HSE06-D3(BJ) single point of a molecule in our DFT code, with a search for lower electronic states (2 atoms): 17 s on 8 vCPUs (Intel Xeon).", "rev-vdW-DF2 single point in our DFT code, with a search for lower electronic states (146 atoms): 128 s on 16 vCPUs (AMD EPYC).", "RPBE single point in our DFT code, with a search for lower electronic states (146 atoms): 236 s on 16 vCPUs (Intel Xeon).", "a run of our DFT code that needed more memory, 2 runs (144 to 146 atoms): 472 to 919 s each on 16 vCPUs (AMD EPYC, Intel Xeon).", "HSE06-D3(BJ) single point in our DFT code, with a search for lower electronic states (146 atoms): 2,051 s on 32 vCPUs (AMD EPYC 9755).", "rev-vdW-DF2 single points on 3 structures in our DFT code, with a search for lower electronic states (146 atoms): 421 s on 16 vCPUs (AMD EPYC).", "RPBE single points on 3 structures in our DFT code, with a search for lower electronic states (146 atoms): 1,703 s on 16 vCPUs (Intel Xeon).", "HSE06-D3(BJ) single points on 3 structures in our DFT code, with a search for lower electronic states (146 atoms): 5,753 s on 32 vCPUs (AMD EPYC 9755).", "r²SCAN+rVV10 force constants by finite differences in our DFT code, 4 runs (144 to 146 atoms): 975 to 3,494 s each on 16 vCPUs (AMD EPYC, Intel Xeon).", "r²SCAN+rVV10 force constants by finite differences in our DFT code (2 atoms): 51 s on 8 vCPUs (Intel Xeon)."]}